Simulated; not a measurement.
{"formula": "YAg3Zn", "space_group": "P2_1/m", "property": "orbital make-up of the electronic states", "method": {"name": "r²SCAN, with Löwdin's projections of the states", "program": "our DFT code", "known_error": "In our tests on 61 crystals, our DFT code and VASP agreed within 0.05 eV on a centre and 1 point on a share nine times in ten, but another choice of orbitals often changes a share by 10 to 60% of itself, and typically moves a centre by 0.1 eV, or by 0.3 for an early metal's d and 0.7 for a metal's p."}, "notes": ["Our DFT code projects the states on free atoms' orbitals, made orthogonal by Löwdin's method, and our own script averages over energy, so counts and shares are approximate.", "A shell's centre is the mean energy of the middle 80% of its filled states, over all its element's atoms, and its marks are the means around their 10% and 90% points. Its count includes its share of the bonds, so a formally empty shell has one too.", "In our tests against measurement (in arXiv:1505.05245 and arXiv:2007.11150), r²SCAN put the d states of Zn and Cd 1.6 to 3.2 eV too high.", "Energies are from the Fermi level, and states are counted down to −12 eV, or −17 for Y 4d and Zn 3d. A shell may have gaps between its marks, so its centre is a mean and needn't be a level. Weight in a distant band can pull a mark far out, and the centre too.", "Densities of states are of both spins, and are converged to about 5%, except beside narrow peaks and in dips. Those at the Fermi level are averaged over about 0.1 eV, so beside a steep edge they take in its tail.", "The d shell of Y is wide enough to take in part of the neighbours' states, so its weight in the filled states and at the Fermi level can be too high."], "caution": "Some of these results are doubtful; see the notes after them.", "structure": {"cell": {"a": 5.749, "b": 5.674, "c": 5.954, "beta": 92.96}, "sites": [["Y", "2e", 0.1584, 0.25, 0.166], ["Ag", "2e", 0.6366, 0.25, 0.94], ["Ag", "4f", 0.3233, 0.5017, 0.6539], ["Zn", "2e", 0.9397, 0.25, 0.6413]], "relaxed_in": "r²SCAN", "starting_structure": "a calculated one from the Alexandria database"}, "values": {"filled_shells": {"Y 4d": {"electrons_per_atom": 2.3, "centre_eV": -2.13, "lower_mark_eV": -5.9, "upper_mark_eV": -0.2}, "Ag 4d": {"electrons_per_atom": 9.8, "centre_eV": -5.03, "lower_mark_eV": -6.1, "upper_mark_eV": -3.9}, "Zn 3d": {"electrons_per_atom": 10.0, "centre_eV": -7.53, "lower_mark_eV": -7.6, "upper_mark_eV": -6.9}}, "states_at_the_fermi_level_per_eV_per_atom": 0.36, "mean_states_per_eV_per_atom_in_ranges_from_the_fermi_level": {"−1.5 to 0 eV": 0.4, "−0.3 to 0 eV": 0.49, "0 to 0.3 eV": 0.28, "0 to 1.5 eV": 0.52}, "shares_at_the_fermi_level_percent": {"Y 4d": 45, "Ag 4d": 5, "the rest": 49}, "states_at_the_fermi_level_per_eV_per_atom_of_its_element": {"Y 4d": 0.82, "Ag 4d": 0.03, "Zn 3d": 0.005}}, "ground_state": {"method": "r²SCAN", "program": "our DFT code", "energy_above_hull_meV_per_atom": 47, "magnetic_order": "none"}, "notes_on_the_results": {"notes": ["Within 1.5 eV of the Fermi level the density of states, per eV and atom and averaged over about 0.1 eV, is highest (0.76) at the upper end of that range. Within 1.5 eV of the Fermi level it is lowest (0.27) at +0.25 eV.", "The rest of the states lies in shells that aren't named, such as most elements' outer s, or in no orbital, as between the atoms. At the Fermi level it is so large that the named shells are a poor description. Most metals' empty p shells aren't projected on, so their neighbours' counts and shares take in part of that weight."]}, "run_times": {"this_property": ["Our DFT code, r²SCAN single point with density of states (10 atoms, 6×6×6 k-mesh, 1,584-point k-mesh for the density of states): 47 s on 16 vCPUs (AMD EPYC)."]}}